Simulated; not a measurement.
{"formula": "LaSnOS2", "space_group": "P4/nmm", "property": "lattice thermal conductivity", "of": {"temperature_K": 300}, "method": {"name": "harmonic phonons by finite displacements in r²SCAN", "program": "Our DFT code for the forces and phonopy 4.13 for the interpolation, with our own scripts for the force constants and sums", "known_error": "In our tests of r²SCAN, 11 of 136 crystals with a measured structure had an imaginary mode, and in 7 crystals whose lowest mode was at 20i to 73i cm⁻¹, VASP's lay within 9 cm⁻¹ of it."}, "notes": ["The electrons are smeared by 0.15 eV, which weakens any anomaly that comes from the Fermi surface.", "In a metal an imaginary mode can depend on the functional: in our test on a compound without moments, one of about 70i cm⁻¹ in r²SCAN was a real 75 in PBEsol.", "The k-points can move a metal's low modes far: in our tests a denser mesh raised one by half in one metal, and made a large imaginary one real in another.", "The values leave out spin–orbit coupling."], "caution": "Some of these results are doubtful; see the notes after them.", "structure": {"origin_choice": 2, "cell": {"a": 3.962, "c": 13.731}, "sites": [["La", "2c", 0.25, 0.25, 0.0935], ["Sn", "2c", 0.25, 0.25, 0.6215], ["O", "2a", 0.75, 0.25, 0], ["S", "2c", 0.25, 0.25, 0.3999], ["S", "2c", 0.25, 0.25, 0.7977]], "relaxed_in": "r²SCAN", "starting_structure": "a calculated one from the Alexandria database"}, "values": {"conductivity_W_per_m_K": null}, "ground_state": {"method": "r²SCAN", "program": "our DFT code", "energy_above_hull_meV_per_atom": 81, "magnetic_order": "none"}, "notes_on_the_results": {"notes": ["No conductivity was calculated, since the Boltzmann equation needs every phonon to be real.", "The imaginary modes weren't calculated again with more k-points, although too few can make one where the bands are steep.", "There are imaginary modes at 2 of the 8 wavevectors that were calculated. The lowest calculated mode is 64i cm⁻¹ at X. It has 78% of its kinetic energy on S and 20% on Sn. S moves furthest. So the crystal, as calculated, would distort at 0 K, unless zero-point motion prevents it. Heat can make such a structure stable, which harmonic phonons can't show."]}, "run_times": {"this_property": ["Our DFT code, r²SCAN single point (10 atoms, 288 k-points): 19 s on 4 vCPUs (AMD EPYC).", "Our DFT code, r²SCAN single point, 41 runs: from 16 s (10 atoms, 288 k-points) to 73 s (40 atoms, 72 k-points) on 16 vCPUs, summing to 25 min.", "phonopy, phonon spectrum and thermal properties from given force constants (10 atoms): 1 s on 4 vCPUs (Intel Xeon).", "phonopy, phonon density of states from given force constants (10 atoms): 1 s on 4 vCPUs (Intel Xeon).", "Together these used 6.6 vCPU-hours."]}}